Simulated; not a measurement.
{"formula": "Zr4SnC2Bi", "space_group": "P-6m2", "property": "relaxed structure and formation energy", "method": {"name": "r²SCAN", "program": "dft", "known_error": "On alloys and other crystals with few anions or none in our tests, it missed measured formation enthalpies by 0.05 eV per atom and volumes by 1.5% on average. Its competing phases and elements may have used any of our builds. Put on one zero, their energies agreed within 0.13 meV per atom in nine of ten, but about one magnetic run in fifty ended in another state."}, "notes": ["A learned potential took the relaxation's first steps, and DFT finished it. No distortion of lower symmetry was looked for, except any that an order of spins or orbitals brings, so the crystal may be unstable against one.", "The values with spin–orbit coupling rest on a further run, with no atom moved. All the others leave it out.", "The hull is built from a list of measured and predicted phases of these elements, in the same method. Most of those were relaxed by a learned potential and then loosely by DFT, which in a few left the potential's cell as it was.", "In our tests the cohesive energies of 22 transition metals missed by 0.4 eV per atom on average, and a compound carries its elements' errors in proportion.", "Without spin–orbit coupling, which lowers free atoms of Tl, Pb, Bi and Po, the cohesive energy is too high.", "The states at the Fermi level are averaged over about 0.1 eV.", "A label such as Zr1 counts that element's sites, in the structure's order.", "Our list of phases has no other structure of this formula, so none was compared.", "r²SCAN puts grey tin, the reference for Sn, about 0.1 eV per atom too far below white tin, the metal (against the real difference in Mehl et al., arXiv:2010.07168). So a metal's formation energy can be about 0.1 eV too high for each Sn atom, as our fit to measured intermetallics also finds, with a wide scatter. That changes its energy above the hull only where elemental Sn is a competing phase."], "structure": {"cell": {"a": 3.422, "c": 14.567}, "sites": [["Zr", "2g", 0, 0, 0.3328], ["Zr", "2h", "1/3", "2/3", 0.1652], ["Sn", "1a", 0, 0, 0], ["C", "2i", "2/3", "1/3", 0.2496], ["Bi", "1d", "1/3", "2/3", 0.5]], "relaxed_in": "r²SCAN", "before_relaxation": {"source": "a calculated one from the Open Quantum Materials Database", "space_group": "P-6m2", "cell": {"a": 3.422, "c": 14.705}, "sites": [["Zr", "2g", 0, 0, 0.3323], ["Zr", "2h", "1/3", "2/3", 0.1651], ["Sn", "1a", 0, 0, 0], ["C", "2i", "2/3", "1/3", 0.2492], ["Bi", "1d", "1/3", "2/3", 0.5]]}}, "values": {"formation_energy_eV_per_atom": -0.811, "energy_above_hull_meV_per_atom": 22, "cohesive_energy_eV_per_atom": 6.25, "band_gap_eV": 0.0, "states_at_fermi_level_per_eV_per_atom": 0.44, "unenhanced_sommerfeld_coefficient_mJ_per_K2_per_mol_of_atoms": 1.04, "density_g_per_cm3": 8.05, "volume_Å3_per_atom": 18.47, "magnetic_order": "none", "formation_energy_with_spin_orbit_eV_per_atom": -0.803, "band_gap_with_spin_orbit_eV": 0.0, "states_at_fermi_level_with_spin_orbit_per_eV_per_atom": 0.45, "dimensions_of_bonding": 3, "is_polar": false, "nearest_neighbours_Å": {"Zr–C": 2.32, "Zr–Sn": 3.11, "Zr–Bi": 3.14}, "neighbours": {"Zr1": "3 C at 2.32 Å, 3 Bi at 3.14 Å and 9 Zr (3 at 3.14 and 6 at 3.42 Å)", "Zr2": "3 C at 2.33 Å, 3 Sn at 3.11 Å and 9 Zr (3 at 3.14 and 6 at 3.42 Å)", "Sn": "6 Zr at 3.11 Å and 6 Sn at 3.42 Å [anticuboctahedron]", "C": "6 Zr (3 at 2.32 and 3 at 2.33 Å) [CZr₆ octahedron, angles 85 to 95°]", "Bi": "6 Zr at 3.14 Å and 6 Bi at 3.42 Å [anticuboctahedron]"}, "lowest_mixture_of_other_formulas": [{"formula": "Zr3SnC2", "space_group": "P6_3/mmc", "share_of_atoms": 0.75, "formation_energy_eV_per_atom": -0.951, "structure_is_by_analogy": true}, {"formula": "ZrBi", "space_group": "Cmcm", "share_of_atoms": 0.25, "formation_energy_eV_per_atom": -0.477, "structure_is_from": "the Materials Project"}], "energy_above_that_mixture_meV_per_atom": 22}, "notes_on_the_results": {"notes": ["Through its 3 C, each Zr shares edges with 3 Zr, and corners with 9 Zr (Zr–C–Zr 95 to 180°). That count leaves out Sn and Bi.", "The formation energy is relative to ω-Zr (lower in r²SCAN than its usual form), grey Sn, graphite and rhombohedral Bi.", "No lower state came from starting with parallel spins."]}, "run_times": {"relaxation_and_ground_state": ["The learned potential PET-MAD, first guess at the structure, which DFT may not use (8 atoms): 8 s on 4 vCPUs (AMD EPYC).", "r²SCAN single point, 5 runs (8 atoms): from 10 s (300 k-points, spin-polarised, light settings) to 24 s (900 k-points) on 4 vCPUs (AMD EPYC), summing to 77 s.", "r²SCAN relaxation (8 atoms, 363 k-points, 4 steps): 17 s on 4 vCPUs (AMD EPYC).", "r²SCAN relaxation (8 atoms, 900 k-points, 5 steps): 18 s on 16 vCPUs (AMD EPYC).", "r²SCAN single point with band energies (8 atoms, 432 k-points, bands at 144 k-points): 33 s on 4 vCPUs (AMD EPYC).", "r²SCAN single point with density of states (8 atoms, 162 k-points, 1,296-point k-mesh for the density of states): 22 s on 4 vCPUs (AMD EPYC).", "r²SCAN+SOC single point with density of states (8 atoms, 162 k-points, 1,296-point k-mesh for the density of states): 21 s on 16 vCPUs (AMD EPYC).", "Together these used 21 vCPU-minutes."]}}